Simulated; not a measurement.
{"formula": "MgGa2SnAs4", "space_group": "I-42m", "property": "point defect", "of": {"defect": "Sn vacancy"}, "method": {"name": "r²SCAN+rVV10 supercell at one k-point, searched from several starting structures in PBEsol, corrected for its size, and set against HSE06's band edges", "program": "VASP 6.6.1, with our DFT code for the band edges and the permittivity, and pydefect 0.10.1 for the correction", "known_error": "This sort of defect wasn't checked systematically, but donors' levels deeper than 0.1 eV were 0.4 eV from measured ones on average, and anion vacancies' 0.6 eV; formation energies were 0.5 eV off for Schottky and Frenkel pairs, nearly all in halides, and a like calculation of neutral oxygen vacancies was 0.8 eV off."}, "notes": ["Charges from +2 to −4 were calculated, in a supercell of 48 atoms whose images lie 10.9 Å apart. There, at one mean-value k-point, away from Γ, VASP relaxed 34 defect structures with PBEsol, and then, with r²SCAN+rVV10, the best at each charge that the defect held. A relaxation stops, often at its first step in the second functional, once it is predicted to gain under 4 meV more in the first or 8 meV in the second, and that gain is counted. One that runs out of steps may have up to 50 meV left. The size correction (after Kumagai and Oba) uses a static permittivity of 13.2 to 13.4 by axis.", "The remaining notes are on the crystal's structure and ground state.", "With spin–orbit coupling a gap in r²SCAN+rVV10 is usually too narrow, so it needn't be nearer the real one than the gap without."], "caution": "Some of these results are doubtful; see the notes after them.", "structure": {"cell": {"a": 5.819, "c": 11.735}, "sites": [["Mg", "2a", 0, 0, 0], ["Ga", "4d", 0, 0.5, 0.25], ["Sn", "2b", 0, 0, 0.5], ["As", "8i", 0.2471, 0.2471, 0.1333]], "relaxed_in": "r²SCAN+rVV10", "starting_structure": "a calculated one from the Alexandria database"}, "values": {"host_band_gap_eV": 1.17, "stable_charges": [2, 0, -1, -2], "further_charges_may_be_stable": true, "transition_levels": [{"charges": "+2/0", "above_valence_band_eV": 0.52, "below_conduction_band_eV": 0.64}, {"charges": "0/-1", "above_valence_band_eV": 0.81, "below_conduction_band_eV": 0.35}, {"charges": "-1/-2", "above_valence_band_eV": 0.97, "below_conduction_band_eV": 0.2}], "formation_energy_with_fermi_level_at_valence_band_top_eV": {"+2": 1.68, "+1": 2.32, "0": 2.73, "-1": 3.54, "-2": 4.5, "-3": 5.89, "-4": 7.63}, "formation_energy_with_fermi_level_in_mid_gap_eV": 2.73, "growth_for_these_energies": {"favours_the_defect": "most", "chemical_potentials_from_elements_at_0_K_eV": {"Sn": -0.22}, "in_equilibrium_with": ["the phases into which the crystal would decompose, in its place", "solid MgSnAs₂ from the Materials Project", "solid Mg₃As₂ from the Materials Project", "solid MgAs₄ from the Materials Project"]}, "opposite_growth": {"chemical_potentials_from_elements_at_0_K_eV": {"Sn": 0.0}, "in_equilibrium_with": ["the phases into which the crystal would decompose, in its place", "elemental Sn"], "adds_to_formation_energy_eV": 0.22}, "unpaired_electrons": {"+2": 0, "0": 0, "-1": 1, "-2": 2}, "capture_of_a_carrier": {"charge_before": 1, "captures": "hole", "zero_phonon_line_eV": 0.64, "relaxation_energy_eV": 0.67, "mean_phonon_energy_meV": 14, "huang_rhys_factor": 46.6, "classical_barrier_to_nonradiative_capture_eV": 0.0, "emission_peak_if_radiative_eV": null, "emission_width_at_300_K_eV": null}}, "ground_state": {"method": "r²SCAN+rVV10", "program": "our DFT code", "energy_above_hull_meV_per_atom": 24, "magnetic_order": "none"}, "notes_on_the_results": {"notes": ["Aligned by the mean electrostatic potential, HSE06's valence-band top lies 0.17 eV below r²SCAN+rVV10's, and its conduction-band bottom 0.19 eV above r²SCAN+rVV10's, whose gap is 0.81 eV with the supercell's settings. These values leave out spin–orbit coupling, which narrows the ground state's gap by 0.10 eV. Unless it is said below, a deep level stays put while those edges move, so its depth changes by that edge's shift.", "The level (+2/0) takes more than one electron at once (negative U), and there the charge +1 lies 0.12 eV higher.", "At a charge of −2, with two unpaired electrons and 71% of the atoms' spin on four As, its 4 nearest As (at first 2.60 Å away) move about 0.4 Å inwards. At a charge of −1, with one unpaired electron and 69% of the atoms' spin on two As, its 4 nearest As (at first 2.60 Å away) move about 0.45 Å inwards, and two As have formed a bond of 2.72 Å. At a charge of 0, one As atom nearby moves 2.5 Å, into the empty site, and then has 3 As at 2.45 to 2.55 Å. At a charge of +2, one As atom nearby moves 2.4 Å, into the empty site, and then has 3 As at 2.46 to 2.51 Å.", "These energies put the crystal 24 meV per atom above its competing phases of other formulas, which is within the functional's error, so it is taken as level with them, which narrows the chemical potentials' range or fixes them.", "At a charge of +1 the defect can capture a hole from the valence-band top, which frees 0.64 eV. The atoms then move, by 6.3 amu^½ Å in mass-weighted distance, and give 0.67 eV to phonons, which is more than that, so it gives off no light. Of that relaxation, 0.05 eV is the correction for the cell's size, mostly for the ions' polarisation beyond it. The motion and its forces are only those within the cell. By the forces that set off that motion, the phonons' mean energy is 14 meV, and so the Huang–Rhys factor is 47. The two states' parabolas cross 0.00 eV up, which is the classical barrier to capture without light. Any error in HSE06's gap passes into these energies. This capture is at the level (+2/+1), 0.64 eV above the valence-band top and 0.53 eV below the conduction-band bottom. That isn't among the levels above, since the state at a charge of +1 misses being stable by 0.12 eV where it comes nearest. In that state, with one unpaired electron and 37% of the atoms' spin on one Ga, one As atom nearby moves 2.5 Å, into the empty site, and then has 3 As at 2.46 to 2.54 Å. Stiff modes rule the phonons' mean energy, so the Huang–Rhys factor is a lower bound. In our tests in GaN, this method's emission peaks were 0.15 to 0.9 eV too low.", "At a charge of −2 or above, the vacancy's holes can bond the anions around it in many ways. So further starting structures brought those anions together, or moved one towards the empty site. The most promising new structures, if any, were also relaxed in r²SCAN+rVV10, and count where it finds them clearly lower. A still lower one isn't ruled out. That near the conduction-band bottom, and at so high a charge, (−1/−2) may not lie in the gap at all, given the error of the correction for the cell's size.", "With the Fermi level at the conduction-band bottom, Ga on Sn's site and a distant vacancy of Ga together cost 1.1 eV less, so there this vacancy may turn into such a pair.", "The size correction reaches 3.3 eV, so the energy at a charge of −3 and −4 is less sure. The charge −1 is stable by only 0.08 eV, which is within this method's error, so it may not be stable at all. Each charge's spin was chosen at a k-point that splits degenerate levels, and in PBEsol unless another came close there, so a higher one may be the true one. At a charge of 0 and +2 it has in effect become As on Sn's site beside a vacancy of As. No barrier to that change was calculated, so a plain vacancy may persist, with other levels. Only the nearest neighbours are listed, so longer bonds may be left out.", "The remaining notes are on the crystal's structure and ground state.", "At its size, the gap in r²SCAN+rVV10 is typically 20 to 40% too narrow, by our tests, and can be under half the real one."]}, "run_times": {"this_property": ["Our DFT code, r²SCAN single point, 2 runs (8 atoms): 5 s (75 k-points) and 13 s (200 k-points) on 4 vCPUs (Intel Xeon).", "Our DFT code, r²SCAN single point with band energies, 3 runs (8 atoms): from 6 s (5×5×5 k-mesh, bands at 4 k-points) to 12 s (147 k-points, bands at 70 k-points) on 4 vCPUs, summing to 28 s.", "Our DFT code, HSE06 single point with band energies (8 atoms, 75 k-points, bands at 1 k-point): 58 s on 16 vCPUs (Intel Xeon).", "Our DFT code, r²SCAN DFPT Γ-point phonons, permittivity and Born charges with their ground state (8 atoms, 147 k-points, further k-points of its own for the field's response): 62 s on 16 vCPUs (AMD EPYC).", "pydefect, finite-size charge corrections, 35 runs: 2 to 3 s each on 4 vCPUs, summing to 78 s.", "Its runs, timed or not, include those on the perfect crystal, and any on an element, but not those behind its hull of competing phases."]}}